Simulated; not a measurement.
{"formula": "YMg7", "space_group": "Fm-3m", "property": "magnetic ground state among collinear orders", "method": {"name": "r²SCAN", "program": "dft", "known_error": "On metals with no moment on V to Ni or in an f shell in our tests, it told rightly whether a magnet has a net moment or is an antiferromagnet in 4 of 7, gave moments to 7 of 18 that have no magnetic order, and made weak magnets' moments several times too large. Its competing phases and elements may have used any of our builds. Put on one zero, their energies agreed within 0.13 meV per atom in nine of ten, but about one magnetic run in fifty ended in another state."}, "notes": ["The moments are spins alone, and a site's is that within a sphere whose radius is about 0.4 of its atom's shortest bond.", "A label such as Mg2 counts that element's sites, in the structure's order.", "r²SCAN can give a metal moments that are too large, or that the real one lacks, and can choose the wrong order."], "caution": "Some of these results are doubtful; see the notes after them.", "structure": {"cell": {"a": 9.222}, "sites": [["Y", "4a", 0, 0, 0], ["Mg", "4b", 0.5, 0.5, 0.5], ["Mg", "24d", 0, 0.25, 0.25]], "relaxed_in": "r²SCAN", "starting_structure": "a calculated one from the Alexandria database"}, "values": {"magnetic_order": "ferromagnetic", "kind_of_order_is_decided_in_this_method": true, "net_moment_μB_per_formula_unit": 1.78, "magnetisation_T": 0.11, "site_moments_μB": {"Y": 0.54, "Mg2": 0.09}, "spin_polarisation_at_fermi_level_percent": -15, "list_of_orders": [{"order": "parallel spins", "energy_meV_per_magnetic_atom": 0}, {"order": "spins opposed in 1/4 of the Y–Y pairs at 6.52 Å (0.4 μB on Y)", "energy_meV_per_magnetic_atom": 11.7}, {"order": "no moments", "energy_meV_per_magnetic_atom": 37}]}, "ground_state": {"method": "r²SCAN", "program": "dft", "energy_above_hull_meV_per_atom": 78}, "notes_on_the_results": {"notes": ["By their coarse meshes of k-points, the list's energies can be several meV off.", "The polarisation is averaged over about 0.1 eV, and is negative since it favours the minority spin.", "Another structure of this formula, one from Alexandria in space group I4/mmm, lies 66 meV per atom below the crystal.", "This is the lowest state found from five collinear starts. The list's distances and energies, per Y, are from rougher runs with fewer k-points, on the structure relaxed from parallel spins. With the full k-points, and relaxed only where that promised a gain, the best other state, which has no moments, lies 40 meV per Y higher. An order that turns over less often, as with two layers up and two down, or unevenly, as with one spin in four, lies closer to parallel spins, at +24 meV per Y with the full k-points, but isn't counted as the best other state."]}}